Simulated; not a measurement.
{"formula": "TiMnRhGe", "space_group": "F-43m", "property": "refractive index and optical absorption", "method": {"name": "r²SCAN by independent particles, moved to HSE06's gap, without excitons, local fields, phonons or spin–orbit coupling", "program": "dft"}, "notes": ["The onsets share the error of HSE06's gap. In our tests on eight compounds of Cr, Fe, Co or Ni without moments, HSE06's gap was always wider than the measured one, by 0.5 to 2.3 eV, about as much as it lay above plain r²SCAN's.", "The remaining notes are on the crystal's structure and ground state.", "In an intermetallic compound, boride, carbide or silicide of a transition metal, the gap in r²SCAN can be too wide as well as too narrow."], "caution": "Some of these results are doubtful; see the notes after them.", "structure": {"cell": {"a": 5.942}, "sites": [["Ti", "4a", 0, 0, 0], ["Mn", "4c", 0.25, 0.25, 0.25], ["Rh", "4d", 0.75, 0.75, 0.75], ["Ge", "4b", 0.5, 0.5, 0.5]], "relaxed_in": "r²SCAN", "starting_structure": "a calculated one from the Open Quantum Materials Database"}, "values": {"refractive_index_at_long_wavelengths": 4.62, "electronic_permittivity": 21.3, "refractive_index_at_589_nm": 5.86, "abbe_number": null, "onset_of_direct_absorption_at_1_per_μm_eV": 1.52, "onset_above_band_gap_eV": 0.5, "onset_of_direct_absorption_at_10_per_μm_eV": 2.03, "direct_absorption_at_589_nm_per_μm": 11, "efficiency_of_an_ideal_solar_cell_0.5_μm_thick_by_direct_absorption_percent": 18.6}, "ground_state": {"method": "r²SCAN", "program": "dft", "energy_above_hull_meV_per_atom": 134, "magnetic_order": "none"}, "notes_on_the_results": {"notes": ["The shift to HSE06's gap, of 0.97 eV, is probably set by d or f levels. It would then be false for the other transitions, and this spectrum far from the real one.", "Every transition is moved up by 0.97 eV, which makes the least direct gap 1.52 eV, as in HSE06. The band gap in HSE06 is 1.02 eV, and without phonons nothing is absorbed between the two.", "The transition across r²SCAN's least direct gap, at Γ, is allowed: its Kane energy 2|p|²/m is 1.15 eV, as a mean over polarisations. Several states lie at each end, and the Kane energy is summed over those at one end.", "Up to 9 eV, the mean ε₂, smoothed by 0.1 eV, has peaks of 39 at 2.9 eV, 33 at 4.0 eV, 19 at 5.7 eV and 7.2 at 8.6 eV.", "Light of 589 nm lies above the direct gap, so the index there is the real part of a complex one, which we haven't tested and which can change fast with the wavelength. The index rises by 1.1878 from 656 to 486 nm, for an Abbe number of 4.1, which doesn't count, since the crystal absorbs at or near those wavelengths.", "Sunlight (AM1.5G) offers 47.2 mA/cm² above the band gap of 1.02 eV, of which a film 500 nm thick on a mirror, with no reflection at its front, absorbs 28.2 by direct transitions. With only the radiative loss of a perfect absorber with that gap, a film's efficiency would be 18.6%. With so indirect a gap a real film also absorbs with a phonon's help, as silicon does, and could be far more efficient. That is as uncertain as the absorption near the edge.", "The shift exceeds the gap that it corrects, so the strength of the absorption near the edge is uncertain."], "on_the_method": {"known_error": "In our test on pyrite, in which so large a shift was set by d levels, this method put the edge of absorption over 1 eV too high."}}, "run_times": {"this_property": ["HSE06 single point with band energies (4 atoms, 7×7×7 k-mesh, bands at 2 k-points): 17 s on 16 vCPUs (AMD EPYC).", "r²SCAN single point with independent-particle optics, 2 runs (4 atoms, 9×9×9 k-mesh): 10 s (1 k-point for the optics, 21 empty bands) and 50 s (28 empty bands, k·p interpolation between the k-points) on 4 vCPUs (AMD EPYC).", "Together these used 8.5 vCPU-minutes."]}}